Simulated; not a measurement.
{"formula": "SbPO4", "space_group": "P2_1/m", "property": "orbital make-up of the electronic states", "method": {"name": "r²SCAN+rVV10, with Löwdin's projections of the states", "program": "our DFT code", "known_error": "In our tests on 61 crystals, our DFT code and VASP agreed within 0.05 eV on a centre and 1 point on a share nine times in ten, but another choice of orbitals often changes a share by 10 to 60% of itself, and typically moves a centre by 0.1 eV, or by 0.3 for an early metal's d and 0.7 for a metal's p."}, "notes": ["Our DFT code projects the states on free atoms' orbitals, made orthogonal by Löwdin's method, and our own script averages over energy, so counts and shares are approximate.", "A shell's centre is the mean energy of the middle 80% of its filled states, over all its element's atoms, and its marks are the means around their 10% and 90% points. Its count includes its share of the bonds, so a formally empty shell has one too.", "What a shell has below the lowest energy that is counted, as in the 2s bands of N, O and F, is left out, so its count can be short.", "Energies are from the valence-band top, and states are counted down to −12 eV, or −17 for Sb 5s. A shell may have gaps between its marks, so its centre is a mean and needn't be a level. Weight in a distant band can pull a mark far out, and the centre too.", "The shares of the highest filled and the lowest empty state are means over any states that are degenerate with them. Those within 0.3 eV can differ, since a flatter band nearby can outweigh that state.", "The rest of the states lies in shells that aren't named, such as most elements' outer s, or in no orbital, as between the atoms.", "These states are calculated without spin–orbit coupling, which would split Sb 5p.", "The remaining notes are on the crystal's structure and ground state.", "The gap in r²SCAN+rVV10 is typically 20 to 30% too narrow, by our tests."], "values": {"filled_shells": {"Sb 5s": {"electrons_per_atom": 1.7, "centre_eV": -5.55, "lower_mark_eV": -10.4, "upper_mark_eV": -0.5}, "Sb 5p": {"electrons_per_atom": 1.4, "centre_eV": -4.38, "lower_mark_eV": -7.8, "upper_mark_eV": -0.6}, "P 3p": {"electrons_per_atom": 1.1, "centre_eV": -5.67, "lower_mark_eV": -7.9, "upper_mark_eV": -3.0}, "O 2p": {"electrons_per_atom": 5.0, "centre_eV": -3.48, "lower_mark_eV": -7.7, "upper_mark_eV": -1.1}}, "shares_within_0.3_eV_of_the_valence_band_top_percent": {"O 2p": 56, "Sb 5s": 25, "Sb 5p": 15, "P 3p": 1, "the rest": 4}, "shares_within_0.3_eV_of_the_conduction_band_bottom_percent": {"Sb 5p": 71, "O 2p": 9, "P 3p": 1, "Sb 5s": 1, "the rest": 18}, "shares_of_the_highest_filled_state_percent": {"O 2p": 56, "Sb 5s": 25, "Sb 5p": 15, "P 3p": 1, "the rest": 3}, "shares_of_the_lowest_empty_state_percent": {"Sb 5p": 70, "O 2p": 9, "Sb 5s": 3, "P 3p": 2, "the rest": 15}}, "structure": {"cell": {"a": 4.728, "b": 6.761, "c": 5.069, "beta": 94.91}, "sites": [["Sb", "2e", 0.2044, 0.25, 0.1733], ["P", "2e", 0.7227, 0.25, 0.6083], ["O", "2e", 0.3948, 0.25, 0.5523], ["O", "2e", 0.8277, 0.25, 0.3251], ["O", "4f", 0.1758, 0.5698, 0.2301]], "relaxed_in": "r²SCAN+rVV10", "starting_structure": "a calculated one from the Materials Project"}, "ground_state": {"method": "r²SCAN+rVV10", "program": "our DFT code", "energy_above_hull_meV_per_atom": 0, "magnetic_order": "none"}, "run_times": {"this_property": ["Our DFT code, r²SCAN+rVV10 single point with density of states (12 atoms, 120 k-points, 1,056-point k-mesh for the density of states): 31 s on 16 vCPUs (AMD EPYC)."]}}